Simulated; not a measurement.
{"formula": "BaCu2Zn2", "space_group": "C2/c", "property": "electric field gradients and quadrupole couplings", "method": {"name": "r²SCAN", "program": "dft", "known_error": "In our tests on 74 crystals, 83 quadrupole couplings of various elements lay typically 10% from the measured ones, and within 25% four times in five, though small ones can be far off."}, "notes": ["The gradients are for atoms at rest. Vzz is the tensor's principal value of largest size. A coupling is the size of eQVzz/h, for the isotope's tabulated quadrupole moment Q (Stone, IAEA, INDC(NDS)-0833, 2021)."], "caution": "Some of these results are doubtful; see the notes after them.", "structure": {"cell": {"a": 11.642, "b": 6.438, "c": 7.621, "beta": 131.97}, "sites": [["Ba", "4e", 0, 0.129, 0.25], ["Cu", "8f", 0.0872, 0.4039, 0.9869], ["Zn", "8f", 0.1955, 0.3378, 0.8016]], "relaxed_in": "r²SCAN", "starting_structure": "a calculated one from the Alexandria database"}, "values": {"sites": {"Ba": {"Vzz_1e21_V_per_m2": -6.23, "asymmetry": 0.5, "isotope": "137Ba", "quadrupole_coupling_size_MHz": 35.6, "highest_NQR_line_MHz": 18.5}, "Cu": {"Vzz_1e21_V_per_m2": 5.16, "asymmetry": 0.66, "Vzz_axis": "at 70° to its shortest bond (to Zn)", "isotope": "63Cu", "quadrupole_coupling_size_MHz": 27.4, "highest_NQR_line_MHz": 14.7}, "Zn": {"Vzz_1e21_V_per_m2": 7.74, "asymmetry": 0.74, "isotope": "67Zn", "quadrupole_coupling_size_MHz": 22.8, "highest_NQR_line_MHz": 6.31}}}, "ground_state": {"method": "r²SCAN", "program": "dft", "energy_above_hull_meV_per_atom": 50, "magnetic_order": "none"}, "notes_on_the_results": {"notes": ["By Löwdin's projections, Cu's d orbitals hold 9.80 electrons, and dxy + dx²−y² − (dxz + dyz)/2 − dz² is −0.02, with z along the axis of Vzz. These counts move charge from anions to cations, so they compare only between sites with like neighbours, and to about 0.03 electron. A positive imbalance makes Vzz more positive, but uneven p orbitals, which aren't counted, often outweigh it.", "At Ba and Zn, a coarser mesh of k-points may change the gradient by up to a quarter, or by 0.04 × 10²¹ V/m² where it is small."]}, "run_times": {"this_property": ["r²SCAN single point with electric field gradients, 2 runs (10 atoms): 25 s (900 k-points) and 51 s (2,028 k-points) on 16 vCPUs (AMD EPYC).", "r²SCAN single point (10 atoms, 448 k-points): 21 s on 16 vCPUs (AMD EPYC).", "Together these used 26 vCPU-minutes."]}}